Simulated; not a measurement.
{"formula": "CrTiNbO6", "space_group": "P4_2nm", "property": "magnetic ground state among collinear orders", "method": {"name": "r²SCAN+U (U = 1 eV on Cr and 1.4 eV on Ti)", "program": "dft", "known_error": "On oxides and halides with a U in our tests, it told rightly whether a magnet has a net moment or is an antiferromagnet in 158 of 184, missed measured ordered moments by 0.3 μB on average, and gave an order to 10 of 11 that really have none. Its competing phases and elements may have used one too. Put on one zero, their energies agreed within 0.13 meV per atom in nine of ten, but about one magnetic run in fifty ended in another state."}, "notes": ["The moments are spins alone, and a site's is that within a sphere whose radius is about 0.4 of its atom's shortest bond.", "In our tests on oxides, the gap in r²SCAN with a U missed measured ones by 0.5 eV on average, and was about as often too wide as too narrow."], "caution": "Some of these results are doubtful; see the notes after them.", "structure": {"cell": {"a": 4.634, "c": 8.995}, "sites": [["Cr", "2a", 0, 0, 0], ["Ti", "2a", 0, 0, 0.3311], ["Nb", "2a", 0, 0, 0.667], ["O", "4c", 0.1943, 0.1943, 0.1685], ["O", "4c", 0.1951, 0.1951, 0.499], ["O", "4c", 0.1984, 0.1984, 0.8318]], "relaxed_in": "r²SCAN+U (U = 1 eV on Cr and 1.4 eV on Ti)", "starting_structure": "a calculated one from the Materials Project"}, "values": {"magnetic_order": "antiferromagnetic", "kind_of_order_is_decided_in_this_method": true, "net_moment_μB_per_formula_unit": 0.0, "site_moments_μB": {"Cr": [2.41, -2.41]}, "list_of_orders": [{"order": "the ground state's order (spins opposed in half of the Cr–Cr pairs at 4.63 Å and half at 5.56 Å)", "energy_meV_per_magnetic_atom": -3.9}, {"order": "spins opposed in none of the Cr–Cr pairs at 4.63 Å and all at 5.56 Å", "energy_meV_per_magnetic_atom": -2.6}, {"order": "spins opposed in none of the Cr–Cr pairs at 4.63 Å and half at 5.56 Å", "energy_meV_per_magnetic_atom": -1.3}, {"order": "spins opposed in all of the Cr–Cr pairs at 4.63 Å and half at 5.56 Å", "energy_meV_per_magnetic_atom": -0.2}, {"order": "parallel spins", "energy_meV_per_magnetic_atom": 0}]}, "ground_state": {"method": "r²SCAN+U", "program": "dft", "energy_above_hull_meV_per_atom": 7}, "notes_on_the_results": {"notes": ["By their coarse meshes of k-points, the list's energies can be several meV off.", "Spins are opposed in half of the Cr–Cr pairs at 4.63 Å and in half at 5.56 Å. The spins form (100) layers 2.3 Å apart, two up and two down.", "This is the lowest state found from eight collinear starts. The list's distances and energies, per Cr, are from rougher runs with fewer k-points, on the structure relaxed from parallel spins. With the full k-points, and relaxed only where that promised a gain, this state lies 3.8 meV per Cr below parallel spins. Relaxing this order promised next to no gain, so its structure is the one to which the parallel start relaxed. The list leaves out the state without moments, which lies at +3011."]}}